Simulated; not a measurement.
{"formula": "Ag8Te2S", "space_group": "C2/m", "property": "band gap", "method": {"name": "HSE06, without phonons or spin–orbit coupling, but for the values that name the coupling", "program": "dft", "known_error": "In our tests HSE06 closed several narrow gaps, of up to 0.3 eV, and an optical one of 0.75 eV. A zero can also be false where the real crystal has a lower symmetry."}, "notes": ["The calculation keeps the crystal's symmetry, so it could miss a gap that needs orbitals or charges to order, or atoms to pair."], "values": {"band_gap_eV": 0.0, "band_gap_with_spin_orbit_eV": 0.0}, "structure": {"cell": {"a": 16.725, "b": 4.719, "c": 5.951, "beta": 91.44}, "sites": [["Ag", "4i", 0.1368, 0, 0.7659], ["Ag", "4i", 0.1428, 0, 0.2355], ["Ag", "4i", 0.296, 0, 0.9992], ["Ag", "4i", 0.4977, 0, 0.2539], ["Te", "4i", 0.3513, 0, 0.4995], ["S", "2a", 0, 0, 0]], "relaxed_in": "r²SCAN", "starting_structure": "a calculated one from the Alexandria database"}, "ground_state": {"method": "r²SCAN", "program": "dft", "energy_above_hull_meV_per_atom": 98, "band_gap_eV": 0.0, "band_gap_with_spin_orbit_eV": 0.0, "magnetic_order": "none"}, "notes_on_the_results": {"notes": ["When HSE06 is made self-consistent with spin–orbit coupling, there is still no gap."]}, "run_times": {"this_property": ["HSE06 single point with band energies (11 atoms, 72 k-points, bands at 11 k-points): 52 s on 16 vCPUs (Intel Xeon).", "HSE06 single point (11 atoms, 72 k-points): 30 s on 16 vCPUs (Intel Xeon).", "r²SCAN+SOC single point with band energies (11 atoms, 120 k-points, with a search for the band edges over many further k-points): 46 s on 16 vCPUs (Intel Xeon).", "HSE06+SOC single point with band energies (11 atoms, 72 k-points, bands at 4 k-points): 7.4 min on 32 vCPUs (Intel Xeon).", "Together these used 4.5 vCPU-hours."]}}